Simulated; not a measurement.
{"formula": "CdS", "space_group": "R3m", "property": "orbital make-up of the electronic states", "method": {"name": "r²SCAN+rVV10, with Löwdin's projections of the states", "program": "our DFT code", "known_error": "In our tests on 61 crystals, our DFT code and VASP agreed within 0.05 eV on a centre and 1 point on a share nine times in ten, but another choice of orbitals often changes a share by 10 to 60% of itself, and typically moves a centre by 0.1 eV, or by 0.3 for an early metal's d and 0.7 for a metal's p."}, "notes": ["Our DFT code projects the states on free atoms' orbitals, made orthogonal by Löwdin's method, and our own script averages over energy, so counts and shares are approximate.", "A shell's centre is the mean energy of the middle 80% of its filled states, over all its element's atoms, and its marks are the means around their 10% and 90% points. Its count includes its share of the bonds, so a formally empty shell has one too.", "In our tests against measurement (in arXiv:1505.05245 and arXiv:2007.11150), r²SCAN put the d states of Zn and Cd 1.6 to 3.2 eV too high.", "Energies are from the valence-band top, and states are counted down to −17 eV. A shell may have gaps between its marks, so its centre is a mean and needn't be a level. Weight in a distant band can pull a mark far out, and the centre too.", "The shares of the highest filled and the lowest empty state are means over any states that are degenerate with them. Those within 0.3 eV can differ, since a flatter band nearby can outweigh that state.", "The remaining notes are on the crystal's structure and ground state.", "The gap in r²SCAN+rVV10 is typically 20 to 30% too narrow, by our tests."], "caution": "Some of these results are doubtful; see the notes after them.", "structure": {"cell": {"a": 4.141, "c": 30.343}, "sites": [["Cd", "3a", 0, 0, 0], ["Cd", "3a", 0, 0, 0.2221], ["Cd", "3a", 0, 0, 0.4444], ["S", "3a", 0, 0, 0.0836], ["S", "3a", 0, 0, 0.3057], ["S", "3a", 0, 0, 0.528]], "relaxed_in": "r²SCAN+rVV10", "starting_structure": "a calculated one from the Alexandria database"}, "values": {"filled_shells": {"Cd 4d": {"electrons_per_atom": 10.0, "centre_eV": -7.55, "lower_mark_eV": -7.8, "upper_mark_eV": -6.9}, "S 3p": {"electrons_per_atom": 5.2, "centre_eV": -2.02, "lower_mark_eV": -4.9, "upper_mark_eV": -0.7}}, "shares_within_0.3_eV_of_the_valence_band_top_percent": {"S 3p": 91, "Cd 4d": 8, "the rest": 2}, "shares_within_0.3_eV_of_the_conduction_band_bottom_percent": {"S 3p": 8, "the rest": 92}, "shares_of_the_highest_filled_state_percent": {"S 3p": 91, "Cd 4d": 8, "the rest": 1}, "shares_of_the_lowest_empty_state_percent": {"the rest": 100}}, "ground_state": {"method": "r²SCAN+rVV10", "program": "our DFT code", "energy_above_hull_meV_per_atom": 0, "magnetic_order": "none"}, "notes_on_the_results": {"notes": ["The rest of the states lies in shells that aren't named, such as most elements' outer s, or in no orbital, as between the atoms. At the conduction-band bottom it is so large that the named shells are a poor description. Most metals' empty p shells aren't projected on, so their neighbours' counts and shares take in part of that weight."]}, "run_times": {"this_property": ["Our DFT code, r²SCAN+rVV10 single point with density of states (6 atoms, 7×7×7 k-mesh, 16×16×16 k-mesh for the density of states): 23 s on 16 vCPUs (AMD EPYC)."]}}